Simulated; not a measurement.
{"formula": "PdSO3", "space_group": "C2/m", "property": "band gap", "method": {"name": "HSE06, without phonons or spin–orbit coupling, but for the values that name the coupling", "program": "dft", "known_error": "We have no test on such crystals, and in our tests on nine compounds of Pd, Pt or Ir without moments, none an oxide, fluoride or chloride, HSE06 missed the measured gap by 0.3 eV on average, either way."}, "structure": {"cell": {"a": 6.387, "b": 6.996, "c": 6.944, "beta": 116.46}, "sites": [["Pd", "4e", 0.25, 0.25, 0], ["S", "4i", 0.1629, 0, 0.3388], ["O", "4i", 0.1059, 0, 0.854], ["O", "8j", 0.2628, 0.1779, 0.2877]], "relaxed_in": "r²SCAN+rVV10", "starting_structure": "a calculated one from the Alexandria database"}, "values": {"band_gap_eV": 2.28, "gap_type": "direct", "valence_top_at": "Γ", "conduction_bottom_at": "Γ", "least_direct_gap_eV": 2.28, "band_gap_with_spin_orbit_eV": 2.27}, "ground_state": {"method": "r²SCAN+rVV10", "program": "dft", "energy_above_hull_meV_per_atom": 129, "band_gap_eV": 0.75, "magnetic_order": "none"}, "notes_on_the_results": {"notes": ["The gap with spin–orbit coupling is HSE06's, less the 0.01 eV that the coupling takes from the gap in r²SCAN on this structure.", "The remaining notes are on the crystal's structure and ground state.", "Another structure of this formula, one from Alexandria in space group P2_1/m, lies 76 meV per atom below the crystal."]}, "run_times": {"this_property": ["HSE06 single point with band energies (10 atoms, 128 k-points, bands at 1 k-point): 19 s on 16 vCPUs (AMD EPYC).", "r²SCAN single point, 2 runs (10 atoms): 11 s (64 k-points) and 28 s (288 k-points) on 4 vCPUs (Intel Xeon).", "r²SCAN single point with band energies (10 atoms, 175 k-points, bands at 257 k-points): 9 s on 16 vCPUs (Intel Xeon).", "r²SCAN single point with band energies (10 atoms, 175 k-points, bands at 13 k-points): 12 s on 4 vCPUs (Intel Xeon).", "r²SCAN+SOC single point with band energies (10 atoms, 128 k-points, with a search for the band edges over many further k-points): 11 s on 16 vCPUs (Intel Xeon).", "Together these used 14 vCPU-minutes.", "Of these, the runs added for a study of the band edges with spin–orbit coupling (methods run: r²SCAN, r²SCAN+SOC) used 8.7 vCPU-minutes.", "A calculation may also rest on runs that weren't added for it."]}}